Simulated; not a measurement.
{"formula": "CaMn2F10", "space_group": "C2", "property": "refractive index and optical absorption", "method": {"name": "r²SCAN+U by independent particles, moved to HSE06's gap, without excitons, local fields, phonons or spin–orbit coupling", "program": "dft", "known_error": "We have no test on magnets, and in our tests on 54 other crystals with direct gaps over 1.2 eV, it missed the refractive index measured below the gap by 3% on average."}, "notes": ["In a magnet one shift for all transitions is crude, and those within an ion's own shell, which colour many such crystals, are missing.", "The onsets share the error of HSE06's gap. In our tests on 44 magnetic insulators of 3d metals, HSE06 missed the measured gap, mostly an edge of absorption, by 0.7 eV on average, and was usually too wide.", "Coordinates of k are in the reciprocal axes of the conventional cell.", "The remaining notes are on the crystal's structure and ground state.", "In our tests on five chlorides and bromides, the gap in r²SCAN with a U was up to 1.5 eV too narrow. We have tested no fluoride, whose gap may be several eV too narrow.", "r²SCAN+U can choose the wrong magnetic order, or give one to a crystal that really has none."], "caution": "Some of these results are doubtful; see the notes after them.", "values": {"refractive_index_at_long_wavelengths": 1.58, "electronic_permittivity": 2.48, "refractive_index_at_589_nm": 1.6, "refractive_index_at_589_nm_by_polarisation": {"along c": 1.54, "along b": 1.62, "perpendicular to the bc plane": 1.65}, "birefringence_at_long_wavelengths": 0.1, "birefringence_at_589_nm": 0.105, "abbe_number": 30, "onset_of_direct_absorption_at_1_per_μm_eV": 4.6, "onset_above_band_gap_eV": 0.58, "onset_of_direct_absorption_at_10_per_μm_eV": 5.19, "direct_absorption_at_589_nm_per_μm": 0, "efficiency_of_an_ideal_solar_cell_0.5_μm_thick_by_direct_absorption_percent": 0.0}, "structure": {"cell": {"a": 8.849, "b": 6.466, "c": 7.251, "beta": 115.26}, "sites": [["Ca", "2a", 0, 0, 0], ["Mn", "4c", 0.0044, 0.462, 0.2548], ["F", "2a", 0, 0.3879, 0], ["F", "2b", 0, 0.5321, 0.5], ["F", "4c", 0.0241, 0.1902, 0.7284], ["F", "4c", 0.0261, 0.7312, 0.2094], ["F", "4c", 0.219, 0.4306, 0.3701], ["F", "4c", 0.2219, 0.4958, 0.8725]], "relaxed_in": "r²SCAN+U (U = 1.7 eV on Mn)", "starting_structure": "a calculated one from the Materials Project"}, "ground_state": {"method": "r²SCAN+U", "program": "dft", "energy_above_hull_meV_per_atom": 52, "magnetic_order": "antiferromagnetic", "kind_of_order_is_decided_in_this_method": false}, "notes_on_the_results": {"notes": ["Every transition is moved up by 1.64 eV, which makes the least direct gap 4.05 eV, as in HSE06. The band gap in HSE06 is 4.02 eV, and without phonons nothing is absorbed between the two.", "The transition across r²SCAN+U's least direct gap, at the zone-boundary point k = (1, 0, 0), is forbidden or nearly so: its Kane energy 2|p|²/m is under 0.01 eV. No transition at that point up to 3.0 eV higher has a mean Kane energy of 1 eV.", "Direct absorption that is under 1 per μm, but can still matter in a thick piece, begins at the least direct gap of 4.05 eV.", "Some polarisation reaches 1 per μm at 4.23 eV, but from 4.41 to 4.57 eV none does, and only at 4.91 eV do they all. The first polarisation lies at 7° from c and the last nearly perpendicular to the bc plane, 87° apart. In between, the strongest absorption falls back to 0.60 per μm, at 4.51 eV.", "Up to 11 eV, the mean ε₂, smoothed by 0.1 eV, has peaks of 1.0 at 5.3 eV, 4.1 at 6.9 eV, 3.0 at 8.0 eV and 2.7 at 9.1 eV.", "A weaker band lies below the main absorption, and the onset at 1 per μm may be either's.", "The remaining notes are on the crystal's structure and ground state.", "The crystal lies 52 meV per atom above another structure of this formula, one built by analogy with a form of CaFe₂F₁₀, in space group Pban.", "The magnetic order is undecided, since the lowest states are too close to rank with confidence.", "The gap depends on the order: in r²SCAN+U and on the same k-points, another state, with a net moment of 6.0 μB per formula unit, has a gap that is 0.60 eV narrower."]}, "run_times": {"this_property": ["HSE06 single point with band energies (13 atoms, 45 k-points, bands at 6 k-points, spin-polarised): 39 s on 16 vCPUs (AMD EPYC).", "r²SCAN+U single point with independent-particle optics (13 atoms, 245 k-points, 111 bands, k·p interpolation between the k-points, spin-polarised): 1.9 min on 16 vCPUs (AMD EPYC).", "r²SCAN+U single point with independent-particle optics (13 atoms, 245 k-points, 1 k-point for the optics, 35 empty bands, spin-polarised): 87 s on 16 vCPUs (AMD EPYC).", "Together these used 65 vCPU-minutes."]}}